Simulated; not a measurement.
{"formula": "KSnCl3", "space_group": "Pnma", "property": "Mössbauer parameters", "of": {"nucleus": "119Sn"}, "method": {"name": "r²SCAN+rVV10", "program": "dft", "known_error": "In our tests its isomer shifts missed 27 measured ones by 0.12 mm/s on average, and its splittings were typically a quarter off, and too large for tin(II)."}, "notes": ["The parameters are for atoms at rest. Velocities are for the γ ray of 23.87 keV. The splitting has the sign of eQVzz, for the excited level's tabulated quadrupole moment Q of −132 mb (Stone, IAEA, INDC(NDS)-0833, 2021).", "The isomer shift is against CaSnO₃ or SnO₂, from the density at the nucleus by a straight line that is fitted to the measured shifts of 27 sites. How well it ranks similar crystals hasn't been tested.", "Spin–orbit coupling is left out, which can move the gradients at and beside Sn. In our tests it moved some heavy elements' by next to nothing, and Bi's in Bi₂Se₃ by over half.", "The remaining notes are on the crystal's structure and ground state.", "The gap of a halide in r²SCAN+rVV10 is typically 25 to 35% too narrow, by our tests."], "caution": "The crystal's structure or ground state is in some doubt; see the notes after the results.", "structure": {"cell": {"a": 8.28, "b": 4.236, "c": 15.699}, "sites": [["K", "4c", 0.0882, 0.25, 0.1538], ["Sn", "4c", 0.3793, 0.25, 0.931], ["Cl", "4c", 0.1918, 0.25, 0.8067], ["Cl", "4c", 0.3172, 0.25, 0.5025], ["Cl", "4c", 0.4704, 0.25, 0.1539]], "relaxed_in": "r²SCAN+rVV10", "starting_structure": "a guess, made by putting other elements into a known structure and scaling its cell"}, "values": {"sites": {"Sn": {"isomer_shift_mm_per_s": 3.85, "quadrupole_splitting_mm_per_s": 1.39, "Vzz_1e21_V_per_m2": -16.6, "asymmetry": 0.27, "Vzz_axis": "towards a neighbouring Cl"}}}, "ground_state": {"method": "r²SCAN+rVV10", "program": "dft", "energy_above_hull_meV_per_atom": 2, "magnetic_order": "none"}, "notes_on_the_results": {"notes": ["By Löwdin's projections, Sn's valence shell holds 1.86 s and 1.46 p electrons, of which the p orbital along the axis of Vzz holds 0.56 electrons, and the two across it 0.45 each on average. These counts move charge from anions to cations, so they compare only between sites with like neighbours, and to about 0.03 electron. In our tests an imbalance of under 0.2 electron followed the gradient poorly. In a few test crystals an s electron was worth about +3.6 mm/s of shift, and a p electron −0.4.", "The remaining notes are on the crystal's structure and ground state.", "The crystal's relaxation moved far from the starting structure."]}, "run_times": {"this_property": ["r²SCAN+rVV10 single point with electric field gradients (20 atoms, 80 k-points): 13 s on 16 vCPUs (Intel Xeon).", "r²SCAN+rVV10 single point (20 atoms, 80 k-points): 23 s on 16 vCPUs (Intel Xeon).", "Together these used 9.6 vCPU-minutes."]}}